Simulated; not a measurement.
{"step": "AlH(CH3)* → Al(CH3)* + H*", "face": "Al₃Ti(110)", "about": "Part of a network of reactions for the thermal atomic layer deposition of Al3Ti on itself. The slab was cut from the crystal at rev-vdW-DF2's lattice (a = 3.833, c = 8.610 Å), and is 8.1 Å thick, with its lowest 57% of atoms held and Al outermost. In rev-vdW-DF2 it had the lowest surface energy of 23 endings of 9 low-index faces that aren't polar, each in its smallest cell, at chemical potentials midway between those of the film's equilibria with its two neighbouring solids. In rev-vdW-DF2's tests of this slab with Cl, CO and an adatom, a finer k-mesh than the energies' moved an energy of adsorption by up to 0.03 eV (1.9%), a wider cell (where the site was the same) by 0.007 eV (0.5%), and more held layers by 0.07 eV (4.5%), where the percentages are of those energies' mean size.", "method": "Plane-wave PAW DFT in our DFT code. rev-vdW-DF2 made the structures and vibrations, from starts that learned potentials proposed, and r²SCAN+rVV10, optB88-vdW and RPBE are single points on those structures. optB88-vdW is close kin to rev-vdW-DF2, so their agreement shows little, and RPBE has no dispersion, so it binds large fragments too weakly. A star marks what is adsorbed. Each fragment is alone in its cell on a clean face, where a film that grows is crowded and rough. Energies are electronic, with no zero-point energy unless they say so. The slab is Al66Ti18, with its lowest 48 atoms held, in a cell of 1.40 nm² by 25 Å, with a dipole correction. Its k-mesh is 2×2 shifted for structures and 3×3 shifted for energies, which are extrapolated from a Gaussian smearing of 0.2 eV. Each energy had a search for lower electronic states. rev-vdW-DF2's also tested for a magnet, and the other methods have spin only where it found one. Wavenumbers are with the slab held still, so by the reduced mass the stretch of a bond to one of its atoms is too low, by up to about half where that atom is much the lighter. Reactants and products are each at their lowest found, and apart, from runs that aren't among those timed here. Atoms count as bonded within 1.22 times the sum of their covalent radii plus 0.1 Å, and hollows of different stacking aren't told apart.", "search": "The learned potential PET-MAD began 18 scans and 40 guesses with the bonds half made, and refined the lowest, which it also tried at 24 other places. Another learned potential climbed from 32 copies of the lowest tops. DFT tried 3 of the lowest paths, and a lower one may exist. Moves between sites and conformers are taken to be faster than the step. One calculator jumped between all these structures, which is the likely cause of any warning on its trajectory's energy.", "known_errors": ["Against 15 barriers of small molecules on Ru, Rh, Ir and NiAl, derived from measurements (three are those of functionals that match molecular beams, one of them RPBE), the mean absolute error was 0.41 eV (46% of the mean size) in rev-vdW-DF2, 0.50 (55%) in r²SCAN+rVV10, 0.35 (39%) in optB88-vdW and 0.16 (18%) in RPBE. On average rev-vdW-DF2 put the 7 from the gas 0.56 eV (77%) too low, the 5 splittings on the surface 0.29 eV (31%) too low and the 3 recombinations 0.28 eV (22%) too high. In rev-vdW-DF2, 29 differences between them of over 0.2 eV (0.87 on average) were 58% off, and 86% had the right sign. So rev-vdW-DF2 missed our pass mark (0.2 eV and 25%, with differences under 50% off and 85% right in sign). RPBE met it. Trends between faces are barely tested. No measured case had a halogen, a precursor or a large ligand, or was on Mo or a silicide.", "In all 26 whole reactions that were checked against tabulated enthalpies (of metal halides, carbonyls and RuO₄), all four methods put the way from the gaseous precursor to the film too far uphill, by a mean 1.6 to 1.9 eV a molecule (47% to 57% of the mean size). Their spread doesn't show this error, and how it's shared among the steps is unknown.", "A random 162 steps were searched again on PET-MAD alone, about three times as hard and from another seed. In rev-vdW-DF2 its top was over 0.1 eV lower (about 14% of a typical barrier) in 24, and that much higher in 11. Only 10 of the lower ones were converged saddles that lead to the products, and those were at most 0.5 eV lower.", "As a test of the program alone, VASP made r²SCAN+rVV10 single points on the same structures for 1099 steps of smaller fragments without spin. Its barriers differed from our DFT code's by a mean 0.004 eV (0.6% of their mean size), and by at most 0.03."], "outcome": "The top is a saddle that was converged on DFT's forces, with a negative curvature along its mode. DFT relaxations from its two sides gave the structures before and after it. Those could stop at 0.05 eV/Å, so either may be a shelf and no true minimum.", "top_above_the_reactants_eV": {"rev-vdW-DF2": 0.29, "r²SCAN+rVV10": 0.33, "optB88-vdW": 0.35, "RPBE": 0.38, "range": "0.09 eV, 27% of their mean size (0.06 eV without RPBE)"}, "reaction_energy_eV": {"rev-vdW-DF2": 0.03, "r²SCAN+rVV10": 0.04, "optB88-vdW": 0.08, "RPBE": 0.1, "range": "0.07 eV, of values near zero (0.05 eV without RPBE)", "signs": "too near zero to tell"}, "rates": {"about": "By transition-state theory, at kT/h over the highest in free energy of the top and the two sides, with no tunnelling, diffusion or count of equivalent paths. Where two fragments meet, a constant is per site, and is to be multiplied by both coverages. The adsorbate's atoms vibrate harmonically on a rigid slab, with imaginary modes and those under 50 cm⁻¹ raised to that, which understates the entropy of what is loosely bound.", "°C": [200, 300, 400], "forward": {"rev-vdW-DF2_zero_point_change_to_the_top_eV": -0.06, "rev-vdW-DF2_prefactor_over_the_top_at_300_°C_per_s": "1.9e+13", "log10_rate_constant_per_s": {"rev-vdW-DF2": [10.8, 11.3, 11.6], "r²SCAN+rVV10": [10.4, 11.0, 11.4], "optB88-vdW": [10.2, 10.8, 11.2], "RPBE": [9.9, 10.5, 11.0], "range": [0.9, 0.8, 0.6], "range_without_RPBE": [0.6, 0.5, 0.4]}}, "backward": {"rev-vdW-DF2_zero_point_change_to_the_top_eV": -0.05, "rev-vdW-DF2_prefactor_over_the_top_at_300_°C_per_s": "7.5e+12", "log10_rate_constant_per_s": {"rev-vdW-DF2": [10.6, 11.0, 11.4], "r²SCAN+rVV10": [10.3, 10.8, 11.1], "optB88-vdW": [10.5, 11.0, 11.3], "RPBE": [10.4, 10.9, 11.2], "range": [0.3, 0.2, 0.3], "range_without_RPBE": [0.3, 0.2, 0.3]}}}, "in_rev-vdW-DF2": {"apart": {"AlH(CH3)*": "Al to 3 Al and 1 Ti; H to 1 Al", "Al(CH3)*": "Al to 4 Al and 1 Ti", "H*": "H to 2 Al and 1 Ti"}, "along_the_path": {"before": {"eV_against_the_top_on_the_structures_mesh": -0.08, "parting_Al1–H6_Å": 1.81, "bonded": "Al to 3 Al and 1 Ti; H to 1 Ti"}, "top": {"eV_against_the_top_on_the_structures_mesh": 0.0, "parting_Al1–H6_Å": 2.33, "bonded": "Al to 3 Al and 1 Ti; H to 1 Al and 1 Ti"}, "after": {"eV_against_the_top_on_the_structures_mesh": -0.15, "parting_Al1–H6_Å": 4.17, "bonded": "Al to 5 Al; H to 2 Al and 1 Ti"}}, "at_the_top": {"bonds_to_the_slab_Å": {"Al1–Ti(s)": [2.62], "Al1–Al(s)": [2.68, 2.69, 2.99], "H6–Ti(s)": [1.87], "H6–Al(s)": [1.93]}, "own_bonds_Å": {"Al1–C2": 1.97, "C2–H3": 1.1, "C2–H4": 1.1, "C2–H5": 1.1}, "bader_charge_e": -0.76, "bader_charges_e": {"Al1": 0.72, "C2": -0.73, "H3": 0.01, "H4": 0.01, "H5": 0.01, "H6": -0.79}, "work_function_eV": {"clean": 4.3, "with_it": 4.13}, "d_band_centre_of_the_bonded_atoms_when_clean_eV": 1.23, "largest_move_of_a_slab_atom_Å": 0.21, "wavenumbers_cm-1": "380i 50 67 81 115 190 206 613 619 628 642 1164 1236 1392 1396 2935 3012 3018", "structure_Å": "Al1 0.00 0.00 1.23; C2 0.22 0.03 3.19; H3 0.01 -0.96 3.63; H4 1.25 0.32 3.46; H5 -0.47 0.76 3.64; H6 -2.09 0.35 0.27; Ti(s) -0.98 -0.01 -1.19; Al(s) 1.78 -0.01 -1.17; Al(s) 0.47 2.34 -0.01; Al(s) 0.43 -2.32 -0.03; Al(s) -2.31 2.25 -0.03"}}, "run_times": ["a search for a fragment's poses with the learned potential PET-MAD (90 atoms): 169 s on 16 vCPUs (AMD EPYC).", "a search for a step's saddles with the learned potential PET-MAD (90 atoms): 583 s on 16 vCPUs (AMD EPYC).", "rev-vdW-DF2 search for a saddle and its ends in our DFT code, with the learned potential PET-MAD choosing the steps (90 atoms): 480 s on 16 vCPUs (AMD EPYC).", "rev-vdW-DF2 relaxation of a slab in our DFT code (84 atoms): 22 s on 16 vCPUs (AMD EPYC).", "rev-vdW-DF2 single point on a slab in our DFT code, with a search for lower electronic states, 3 runs (84 to 90 atoms): 16 to 294 s each on 16 vCPUs (AMD EPYC).", "r²SCAN+rVV10 single point on a slab in our DFT code, with a search for lower electronic states, 2 runs (84 to 90 atoms): 87 to 108 s each on 16 vCPUs (AMD EPYC).", "optB88-vdW single point on a slab in our DFT code, with a search for lower electronic states, 2 runs (84 to 90 atoms): 23 to 40 s each on 16 vCPUs (AMD EPYC).", "RPBE single point on a slab in our DFT code, with a search for lower electronic states, 2 runs (84 to 90 atoms): 21 to 106 s each on 16 vCPUs (AMD EPYC, Intel Xeon).", "searches for saddles and their ends with a learned potential, and not DFT (90 atoms): 17 s on one shared H100.", "rev-vdW-DF2 force constants of an adsorbate by finite differences in our DFT code (90 atoms): 570 s on 16 vCPUs (AMD EPYC)."]}